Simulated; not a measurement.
{"formula": "Sc5Mg2Co2", "space_group": "Cmce", "property": "Bader charges", "method": {"name": "r²SCAN, with Bader's analysis of the density", "program": "our DFT code", "known_error": "In our tests on over 100 crystals, our DFT code's and VASP's mean charges of an element differed by 0.01 e in the median, and by about 0.3 e at most, in perchlorates, where our DFT code's match a calculation with all the electrons."}, "notes": ["A Bader charge is not an oxidation state: in a salt it's usually smaller, and in an alloy it also counts how the atoms share the space.", "Our own script averages the atoms' charges, and gives any maximum of the density on a bond between two like atoms of a non-metal or metalloid to those atoms.", "Electrons between the atoms, as in an electride, count as an atom's unless the density has a maximum there.", "The remaining notes are on the crystal's structure and ground state.", "r²SCAN puts the magnetic metals Cr, Fe and Co too low in energy beside many of their compounds, so one that has been made can seem unstable, most of all where that element is among its competing phases."], "caution": "The crystal's structure or ground state is in some doubt; see the notes after the results.", "structure": {"cell": {"a": 16.601, "b": 6.755, "c": 6.718}, "sites": [["Sc", "4a", 0, 0, 0], ["Sc", "16g", 0.1096, 0.1949, 0.3094], ["Mg", "8d", 0.2348, 0, 0], ["Co", "8f", 0, 0.1143, 0.6114]], "relaxed_in": "r²SCAN", "starting_structure": "a calculated one from the Alexandria database"}, "values": {"mean_charges_e": {"Sc": 1.18, "Mg": -0.75, "Co": -2.2}, "mean_basin_volumes_Å3": {"Sc": 15.0, "Mg": 31.2, "Co": 25.5}}, "ground_state": {"method": "r²SCAN", "program": "our DFT code", "energy_above_hull_meV_per_atom": 129, "magnetic_order": "antiferromagnetic", "kind_of_order_is_decided_in_this_method": false}, "notes_on_the_results": {"notes": ["The remaining notes are on the crystal's structure and ground state.", "The magnetic order is undecided, since the lowest states are too close to rank with confidence. DFT often gives a metal weak moments that the real one lacks, so this one's may not be real."]}, "run_times": {"this_property": ["Our DFT code, r²SCAN single point with Bader charges (36 atoms, 128 k-points, spin-polarised): 9.2 min on 16 vCPUs (AMD EPYC)."]}}